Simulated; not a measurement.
{"material": "amorphous Ca₀.₉B₀.₁O₁.₀₅ on GaN", "family": "amorphous insulators on GaN and silicon carbide", "design": {"channel": "GaN", "host": "Ca", "guest": "B", "share": 0.1, "nitrogen": 0}, "what": "one periodic stack of amorphous Ca₀.₉B₀.₁O₁.₀₅ and GaN(0001), with two interfaces", "formula": "Ca53Ga120B6H18N120O71", "method": "Quenched from the melt with the learned potential PET-MAD, and partly relaxed in r²SCAN with the channel's inner planes held. The barriers use this stack's line-up, HSE06 edges for the channel, and dielectric-dependent PBE0 edges for the vibrating glass. The channel is two mirrored halves, whose backs are capped with hydrogen and face each other across a gap.", "check_against_measurements": {"summary": "Barriers for holes were compared with 18 photoemission values from three groups, mostly of simple oxides on GaN. A change of insulator within one group's values was 0.63 eV off, against 1.03 eV for predicting no change, but among the metal oxides alone it was hardly better than predicting no change. Barriers for electrons failed the same check (1.6 eV off, no better than no change), and oxynitrides, the interface's own dipole and the other properties are unchecked.", "properties": {"barrier for holes": {"bar": "missed, with an error in a change of 0.63 eV, where 0.5 was allowed and predicting no change gives 1.03", "least_change_taken_as_resolved": "0.65 eV"}}, "failed": {"barrier for electrons": "an error in a change of 1.63 eV, against a bar of 0.50 and 1.60 for predicting no change"}}, "known_limit": "Against 12 measured cases on GaN and SiC, ten of this method's conduction edges were within about 0.8 eV, as often high as low. MgO's was about 3 eV too low, and that of an oxide of Al and Ti 1.5 eV too high. So a change in the barrier for electrons between insulators was no better than predicting none.", "caveats": ["By our own rule, a cell is partly crystallised if its cations' strongest Bragg peak is over half a perfect crystal's. Glassy ones have 0.15 to 0.4 of it, and some lie between.", "The hybrid's gaps of these glasses can miss those of real films by about 2 eV either way. Silica's is 9.9 eV against a measured 8.9 (Afanas'ev and Stesmans, 2000), and MgO's barriers on GaN are 2.3 eV for holes and 0.1 for electrons, against a measured 1.2 and 2.8 (Supardan and colleagues, 2019)."], "quench_ps": 13.8, "partly_crystallised": false, "strongest_bragg_peak_of_the_cations": 0.205, "barriers_ev": {"electrons": 0.71, "holes": 1.332}, "r2scan_gap_at_one_k_point_ev": 1.735, "largest_force_left_ev_angstrom": 0.231, "structure_from_learned_potential": {"lattice_angstrom": [[9.567, 5.524, 0.0], [-9.567, 5.524, 0.0], [0.0, 0.0, 51.693]], "sites_fractional": [["Ga", 0.9943, 0.4962, 0.5394], ["Ga", 0.1647, 0.8359, 0.5347], ["Ga", 0.0048, 0.0166, 0.5456], ["Ga", 0.1635, 0.3346, 0.5422], ["Ga", 0.3351, 0.6694, 0.5422], ["Ga", 0.3373, 0.1632, 0.5438], ["Ga", 0.49, 0.4913, 0.5434], ["Ga", 0.6725, 0.8278, 0.5455], ["Ga", 0.4966, 0.9929, 0.5447], ["Ga", 0.6673, 0.3425, 0.5447], ["Ga", 0.841, 0.6714, 0.5445], ["Ga", 0.8169, 0.1589, 0.5458], ["N", 0.166, 0.6673, 0.5295], ["N", 0.3351, 0.997, 0.5289], ["N", 0.1731, 0.173, 0.5311], ["N", 0.3287, 0.5012, 0.5299], ["N", 0.5049, 0.83, 0.5313], ["N", 0.4981, 0.3311, 0.5303], ["N", 0.6662, 0.659, 0.5316], ["N", 0.832, 1.0, 0.5317], ["N", 0.6575, 0.1676, 0.5315], ["N", 0.8341, 0.5042, 0.5298], ["N", 0.0006, 0.8442, 0.5308], ["N", 0.991, 0.3251, 0.5305], ["Ga", 0.1673, 0.6655, 0.4912], ["Ga", 0.3365, 0.0023, 0.4916], ["Ga", 0.1677, 0.1671, 0.4931], ["Ga", 0.3332, 0.4998, 0.4924], ["Ga", 0.5018, 0.8335, 0.4932], ["Ga", 0.5003, 0.3332, 0.493], ["Ga", 0.6661, 0.6656, 0.4937], ["Ga", 0.8328, 0.0002, 0.4938], ["Ga", 0.6658, 0.1673, 0.4937], ["Ga", 0.8318, 0.5001, 0.4924], ["Ga", 0.9971, 0.8348, 0.4922], ["Ga", 0.998, 0.3302, 0.4927], ["N", 0.0, 0.5, 0.4802], ["N", 0.1667, 0.8333, 0.4802], ["N", 0.0, 0.0, 0.4802], ["N", 0.1667, 0.3333, 0.4802], ["N", 0.3333, 0.6667, 0.4802], ["N", 0.3333, 0.1667, 0.4802], ["N", 0.5, 0.5, 0.4802], ["N", 0.6667, 0.8333, 0.4802], ["N", 0.5, 0.0, 0.4802], ["N", 0.6667, 0.3333, 0.4802], ["N", 0.8333, 0.6667, 0.4802], ["N", 0.8333, 0.1667, 0.4802], ["Ga", 0.0, 0.5, 0.4423], ["Ga", 0.1667, 0.8333, 0.4423], ["Ga", 0.0, 0.0, 0.4423], ["Ga", 0.1667, 0.3333, 0.4423], ["Ga", 0.3333, 0.6667, 0.4423], ["Ga", 0.3333, 0.1667, 0.4423], ["Ga", 0.5, 0.5, 0.4423], ["Ga", 0.6667, 0.8333, 0.4423], ["Ga", 0.5, 0.0, 0.4423], ["Ga", 0.6667, 0.3333, 0.4423], ["Ga", 0.8333, 0.6667, 0.4423], ["Ga", 0.8333, 0.1667, 0.4423], ["N", 0.1667, 0.6667, 0.4299], ["N", 0.3333, 1.0, 0.4299], ["N", 0.1667, 0.1667, 0.4299], ["N", 0.3333, 0.5, 0.4299], ["N", 0.5, 0.8333, 0.4299], ["N", 0.5, 0.3333, 0.4299], ["N", 0.6667, 0.6667, 0.4299], ["N", 0.8333, 1.0, 0.4299], ["N", 0.6667, 0.1667, 0.4299], ["N", 0.8333, 0.5, 0.4299], ["N", 0.0, 0.8333, 0.4299], ["N", 1.0, 0.3333, 0.4299], ["Ga", 0.1667, 0.6667, 0.3921], ["Ga", 0.3333, 1.0, 0.3921], ["Ga", 0.1667, 0.1667, 0.3921], ["Ga", 0.3333, 0.5, 0.3921], ["Ga", 0.5, 0.8333, 0.3921], ["Ga", 0.5, 0.3333, 0.3921], ["Ga", 0.6667, 0.6667, 0.3921], ["Ga", 0.8333, 1.0, 0.3921], ["Ga", 0.6667, 0.1667, 0.3921], ["Ga", 0.8333, 0.5, 0.3921], ["Ga", 0.0, 0.8333, 0.3921], ["Ga", 1.0, 0.3333, 0.3921], ["N", 0.0, 0.5, 0.3797], ["N", 0.1667, 0.8333, 0.3797], ["N", 0.0, 0.0, 0.3797], ["N", 0.1667, 0.3333, 0.3797], ["N", 0.3333, 0.6667, 0.3797], ["N", 0.3333, 0.1667, 0.3797], ["N", 0.5, 0.5, 0.3797], ["N", 0.6667, 0.8333, 0.3797], ["N", 0.5, 0.0, 0.3797], ["N", 0.6667, 0.3333, 0.3797], ["N", 0.8333, 0.6667, 0.3797], ["N", 0.8333, 0.1667, 0.3797], ["Ga", 0.0, 0.5, 0.3418], ["Ga", 0.1667, 0.8333, 0.3418], ["Ga", 0.0, 0.0, 0.3418], ["Ga", 0.1667, 0.3333, 0.3418], ["Ga", 0.3333, 0.6667, 0.3418], ["Ga", 0.3333, 0.1667, 0.3418], ["Ga", 0.5, 0.5, 0.3418], ["Ga", 0.6667, 0.8333, 0.3418], ["Ga", 0.5, 0.0, 0.3418], ["Ga", 0.6667, 0.3333, 0.3418], ["Ga", 0.8333, 0.6667, 0.3418], ["Ga", 0.8333, 0.1667, 0.3418], ["N", 0.1667, 0.6667, 0.3294], ["N", 0.3333, 1.0, 0.3294], ["N", 0.1667, 0.1667, 0.3294], ["N", 0.3333, 0.5, 0.3294], ["N", 0.5, 0.8333, 0.3294], ["N", 0.5, 0.3333, 0.3294], ["N", 0.6667, 0.6667, 0.3294], ["N", 0.8333, 1.0, 0.3294], ["N", 0.6667, 0.1667, 0.3294], ["N", 0.8333, 0.5, 0.3294], ["N", 0.0, 0.8333, 0.3294], ["N", 1.0, 0.3333, 0.3294], ["H", 0.3333, 1.0, 0.3097], ["H", 0.1667, 0.1667, 0.3097], ["H", 0.3333, 0.5, 0.3097], ["H", 0.5, 0.8333, 0.3097], ["H", 0.6667, 0.6667, 0.3097], ["H", 0.6667, 0.1667, 0.3097], ["H", 0.8333, 0.5, 0.3097], ["H", 0.0, 0.8333, 0.3097], ["H", 1.0, 0.3333, 0.3097], ["Ga", 0.9974, 0.4987, 0.9997], ["Ga", 0.1642, 0.8276, 0.999], ["Ga", 0.9974, 0.9963, 0.997], ["Ga", 0.1681, 0.3407, 0.9968], ["Ga", 0.3365, 0.6721, 0.9978], ["Ga", 0.3374, 0.1692, 0.9981], ["Ga", 0.504, 0.501, 0.9989], ["Ga", 0.6701, 0.8307, 0.0005], ["Ga", 0.505, 0.0003, 0.0088], ["Ga", 0.6639, 0.3295, 0.9991], ["Ga", 0.8259, 0.6584, 0.0019], ["Ga", 0.8364, 0.1648, 0.9998], ["N", 0.1681, 0.6653, 0.0122], ["N", 0.3336, 0.9986, 0.0117], ["N", 0.1664, 0.1661, 0.0099], ["N", 0.3378, 0.5048, 0.0106], ["N", 0.5028, 0.832, 0.0133], ["N", 0.4991, 0.3331, 0.0121], ["N", 0.6642, 0.6637, 0.0139], ["N", 0.8364, 0.9983, 0.0124], ["N", 0.6708, 0.1678, 0.0137], ["N", 0.8294, 0.4941, 0.0131], ["N", 0.998, 0.8302, 0.0112], ["N", 0.0015, 0.3336, 0.0121], ["Ga", 0.167, 0.6662, 0.0497], ["Ga", 0.3308, 0.0001, 0.0506], ["Ga", 0.166, 0.167, 0.0485], ["Ga", 0.3339, 0.5002, 0.0489], ["Ga", 0.5, 0.8301, 0.0512], ["Ga", 0.5, 0.3337, 0.0497], ["Ga", 0.6658, 0.6656, 0.0507], ["Ga", 0.8345, 0.9999, 0.0498], ["Ga", 0.6701, 0.1698, 0.0513], ["Ga", 0.8332, 0.499, 0.0503], ["Ga", 0.9996, 0.8337, 0.0495], ["Ga", 0.0012, 0.3338, 0.0496], ["N", 0.0, 0.5, 0.0626], ["N", 0.1667, 0.8333, 0.0626], ["N", 0.0, 0.0, 0.0626], ["N", 0.1667, 0.3333, 0.0626], ["N", 0.3333, 0.6667, 0.0626], ["N", 0.3333, 0.1667, 0.0626], ["N", 0.5, 0.5, 0.0626], ["N", 0.6667, 0.8333, 0.0626], ["N", 0.5, 0.0, 0.0626], ["N", 0.6667, 0.3333, 0.0626], ["N", 0.8333, 0.6667, 0.0626], ["N", 0.8333, 0.1667, 0.0626], ["Ga", 0.0, 0.5, 0.1005], ["Ga", 0.1667, 0.8333, 0.1005], ["Ga", 0.0, 0.0, 0.1005], ["Ga", 0.1667, 0.3333, 0.1005], ["Ga", 0.3333, 0.6667, 0.1005], ["Ga", 0.3333, 0.1667, 0.1005], ["Ga", 0.5, 0.5, 0.1005], ["Ga", 0.6667, 0.8333, 0.1005], ["Ga", 0.5, 0.0, 0.1005], ["Ga", 0.6667, 0.3333, 0.1005], ["Ga", 0.8333, 0.6667, 0.1005], ["Ga", 0.8333, 0.1667, 0.1005], ["N", 0.1667, 0.6667, 0.1129], ["N", 0.3333, 1.0, 0.1129], ["N", 0.1667, 0.1667, 0.1129], ["N", 0.3333, 0.5, 0.1129], ["N", 0.5, 0.8333, 0.1129], ["N", 0.5, 0.3333, 0.1129], ["N", 0.6667, 0.6667, 0.1129], ["N", 0.8333, 1.0, 0.1129], ["N", 0.6667, 0.1667, 0.1129], ["N", 0.8333, 0.5, 0.1129], ["N", 0.0, 0.8333, 0.1129], ["N", 1.0, 0.3333, 0.1129], ["Ga", 0.1667, 0.6667, 0.1507], ["Ga", 0.3333, 1.0, 0.1507], ["Ga", 0.1667, 0.1667, 0.1507], ["Ga", 0.3333, 0.5, 0.1507], ["Ga", 0.5, 0.8333, 0.1507], ["Ga", 0.5, 0.3333, 0.1507], ["Ga", 0.6667, 0.6667, 0.1507], ["Ga", 0.8333, 1.0, 0.1507], ["Ga", 0.6667, 0.1667, 0.1507], ["Ga", 0.8333, 0.5, 0.1507], ["Ga", 0.0, 0.8333, 0.1507], ["Ga", 1.0, 0.3333, 0.1507], ["N", 0.0, 0.5, 0.1631], ["N", 0.1667, 0.8333, 0.1631], ["N", 0.0, 0.0, 0.1631], ["N", 0.1667, 0.3333, 0.1631], ["N", 0.3333, 0.6667, 0.1631], ["N", 0.3333, 0.1667, 0.1631], ["N", 0.5, 0.5, 0.1631], ["N", 0.6667, 0.8333, 0.1631], ["N", 0.5, 0.0, 0.1631], ["N", 0.6667, 0.3333, 0.1631], ["N", 0.8333, 0.6667, 0.1631], ["N", 0.8333, 0.1667, 0.1631], ["Ga", 0.0, 0.5, 0.201], ["Ga", 0.1667, 0.8333, 0.201], ["Ga", 0.0, 0.0, 0.201], ["Ga", 0.1667, 0.3333, 0.201], ["Ga", 0.3333, 0.6667, 0.201], ["Ga", 0.3333, 0.1667, 0.201], ["Ga", 0.5, 0.5, 0.201], ["Ga", 0.6667, 0.8333, 0.201], ["Ga", 0.5, 0.0, 0.201], ["Ga", 0.6667, 0.3333, 0.201], ["Ga", 0.8333, 0.6667, 0.201], ["Ga", 0.8333, 0.1667, 0.201], ["N", 0.1667, 0.6667, 0.2134], ["N", 0.3333, 1.0, 0.2134], ["N", 0.1667, 0.1667, 0.2134], ["N", 0.3333, 0.5, 0.2134], ["N", 0.5, 0.8333, 0.2134], ["N", 0.5, 0.3333, 0.2134], ["N", 0.6667, 0.6667, 0.2134], ["N", 0.8333, 1.0, 0.2134], ["N", 0.6667, 0.1667, 0.2134], ["N", 0.8333, 0.5, 0.2134], ["N", 0.0, 0.8333, 0.2134], ["N", 1.0, 0.3333, 0.2134], ["H", 0.3333, 1.0, 0.2331], ["H", 0.1667, 0.1667, 0.2331], ["H", 0.3333, 0.5, 0.2331], ["H", 0.5, 0.8333, 0.2331], ["H", 0.6667, 0.6667, 0.2331], ["H", 0.6667, 0.1667, 0.2331], ["H", 0.8333, 0.5, 0.2331], ["H", 0.0, 0.8333, 0.2331], ["H", 1.0, 0.3333, 0.2331], ["Ca", 0.1576, 0.6384, 0.942], ["Ca", 0.9967, 0.4539, 0.6624], ["O", 0.3393, 0.3636, 0.7262], ["O", 0.7905, 0.6145, 0.6335], ["Ca", 0.6772, 0.6955, 0.661], ["O", 0.0279, 0.5052, 0.5755], ["B", 0.1954, 0.3545, 0.66], ["O", 0.1218, 0.9603, 0.6308], ["O", 0.5979, 0.9044, 0.9163], ["O", 0.9919, 0.9868, 0.9603], ["Ca", 0.346, 0.7293, 0.7819], ["O", 0.958, 0.5596, 0.797], ["O", 0.1684, 0.3279, 0.6335], ["O", 0.1503, 0.3813, 0.5786], ["O", 0.7151, 0.306, 0.907], ["O", 0.9852, 0.5083, 0.9649], ["O", 0.2765, 0.632, 0.5788], ["Ca", 0.9773, 0.7851, 0.9433], ["Ca", 0.0506, 0.5007, 0.8321], ["Ca", 0.4127, 0.2789, 0.6933], ["O", 0.2762, 0.2246, 0.7805], ["O", 0.7943, 0.6315, 0.9665], ["O", 0.3474, 0.1205, 0.5772], ["Ca", 0.6562, 0.5853, 0.5955], ["Ca", 0.2857, 0.4303, 0.7632], ["O", 0.8991, 0.8546, 0.6808], ["O", 0.3854, 0.0523, 0.9113], ["Ca", 0.5381, 0.5825, 0.7231], ["O", 0.0534, 0.707, 0.9098], ["Ca", 0.3843, 0.9797, 0.9501], ["O", 0.4744, 0.1742, 0.7352], ["B", 0.9277, 0.187, 0.8232], ["O", 0.7692, 0.1387, 0.58], ["O", 0.3881, 0.7876, 0.6956], ["Ca", 0.3495, 0.7109, 0.6532], ["Ca", 0.799, 0.5437, 0.7113], ["O", 0.5885, 0.7609, 0.695], ["O", 0.1999, 0.7162, 0.8455], ["O", 0.6387, 0.5118, 0.7929], ["Ca", 0.3953, 0.9754, 0.7156], ["Ca", 0.9078, 0.8796, 0.6027], ["Ca", 0.8009, 0.9113, 0.7162], ["Ca", 0.934, 0.3952, 0.7697], ["O", 0.8164, 0.326, 0.6346], ["Ca", 0.0296, 0.0324, 0.7779], ["O", 0.8922, 0.276, 0.811], ["Ca", 0.9468, 0.2099, 0.6053], ["O", 0.6852, 0.3864, 0.5794], ["Ca", 0.0086, 0.7492, 0.6537], ["Ca", 0.3449, 0.5087, 0.6079], ["Ca", 0.5409, 0.3003, 0.7712], ["O", 0.8451, 0.0996, 0.8426], ["O", 0.1275, 0.656, 0.6334], ["Ca", 0.0401, 0.7528, 0.8231], ["O", 0.5396, 0.5095, 0.9625], ["O", 0.8828, 0.5405, 0.8511], ["Ca", 0.2538, 0.1393, 0.7392], ["O", 0.1506, 0.9678, 0.8467], ["Ca", 0.6901, 0.2162, 0.7164], ["O", 0.8233, 0.1526, 0.9651], ["Ca", 0.6443, 0.0654, 0.823], ["Ca", 0.268, 0.8374, 0.6028], ["Ca", 0.5802, 0.0699, 0.8933], ["Ca", 0.8857, 0.5146, 0.6046], ["Ca", 0.554, 0.1729, 0.5971], ["O", 0.7718, 0.4057, 0.7461], ["O", 0.8922, 0.8373, 0.8033], ["B", 0.1981, 0.8556, 0.7651], ["O", 0.5325, 0.8439, 0.8085], ["Ca", 0.7362, 0.4226, 0.8198], ["O", 0.1979, 0.2533, 0.6751], ["Ca", 0.8406, 0.5329, 0.893], ["Ca", 0.2456, 0.1726, 0.6066], ["Ca", 0.4087, 0.7531, 0.8439], ["Ca", 0.177, 0.1784, 0.9465], ["Ca", 0.7261, 0.1268, 0.6596], ["O", 0.8323, 0.0195, 0.6327], ["O", 0.3467, 0.1591, 0.9627], ["O", 0.4427, 0.9279, 0.6334], ["O", 0.669, 0.8116, 0.9661], ["Ca", 0.5323, 0.2996, 0.9311], ["O", 0.6851, 0.5666, 0.9254], ["Ca", 0.8283, 0.3238, 0.9447], ["O", 0.2425, 0.0198, 0.6961], ["O", 0.1696, 0.8294, 0.9635], ["Ca", 0.0201, 0.0494, 0.6581], ["O", 0.4495, 0.4636, 0.5779], ["B", 0.6741, 0.5705, 0.9518], ["O", 0.2349, 0.8629, 0.7907], ["O", 0.0094, 0.0749, 0.7344], ["Ca", 0.2791, 0.3161, 0.8175], ["O", 0.1806, 0.3572, 0.9617], ["O", 0.6114, 0.4913, 0.6867], ["O", 0.2069, 0.4734, 0.6718], ["Ca", 0.6462, 0.3776, 0.651], ["O", 0.8861, 0.2571, 0.6906], ["O", 0.3571, 0.719, 0.9632], ["O", 0.4731, 0.9759, 0.8547], ["O", 0.4661, 0.9462, 0.5788], ["Ca", 0.3496, 0.0191, 0.8237], ["Ca", 0.5981, 0.6903, 0.7933], ["Ca", 0.3588, 0.0481, 0.6548], ["O", 0.1095, 0.9006, 0.7567], ["Ca", 0.2229, 0.8742, 0.88], ["O", 0.6105, 0.9708, 0.7117], ["O", 0.1121, 0.4442, 0.7438], ["O", 0.0436, 0.1769, 0.8156], ["O", 0.03, 0.0691, 0.5802], ["O", 0.791, 0.7128, 0.7338], ["Ca", 0.9537, 0.9698, 0.8391], ["B", 0.5289, 0.84, 0.7008], ["B", 0.15, 0.5065, 0.5779], ["Ca", 0.0397, 0.8547, 0.7128], ["Ca", 0.7908, 0.9833, 0.9417], ["O", 0.8836, 0.6918, 0.5791], ["O", 0.2514, 0.8011, 0.7468], ["O", 0.4639, 0.6483, 0.7584], ["O", 0.5663, 0.1846, 0.6791], ["O", 0.5116, 0.6773, 0.631], ["Ca", 0.8463, 0.6506, 0.7722], ["O", 0.3041, 0.5247, 0.8111], ["O", 0.4474, 0.2393, 0.6305], ["Ca", 0.5099, 0.6998, 0.9387], ["O", 0.0157, 0.6386, 0.6933], ["Ca", 0.0855, 0.2831, 0.7118], ["Ca", 0.1851, 0.6235, 0.7165], ["Ca", 0.6114, 0.9052, 0.6065], ["O", 0.6935, 0.8038, 0.5802], ["O", 0.6443, 0.2949, 0.9648], ["O", 0.5561, 0.2018, 0.8095]]}, "structure_after_r2scan": {"lattice_angstrom": [[9.567, 5.524, 0.0], [-9.567, 5.524, 0.0], [0.0, 0.0, 51.693]], "sites_fractional": [["Ga", 0.9956, 0.4962, 0.5396], ["Ga", 0.1653, 0.8353, 0.5352], ["Ga", 0.0056, 0.0147, 0.5458], ["Ga", 0.1638, 0.3336, 0.5422], ["Ga", 0.3359, 0.6681, 0.5422], ["Ga", 0.3386, 0.1641, 0.5438], ["Ga", 0.4913, 0.4914, 0.5433], ["Ga", 0.6741, 0.8267, 0.5454], ["Ga", 0.4954, 0.9901, 0.5451], ["Ga", 0.6669, 0.3406, 0.5446], ["Ga", 0.8402, 0.6689, 0.5447], ["Ga", 0.8174, 0.1577, 0.5458], ["N", 0.1673, 0.6669, 0.5296], ["N", 0.3355, 0.9965, 0.5292], ["N", 0.1731, 0.1721, 0.5312], ["N", 0.3287, 0.5001, 0.53], ["N", 0.5055, 0.829, 0.5315], ["N", 0.4992, 0.3314, 0.5301], ["N", 0.6669, 0.6584, 0.5314], ["N", 0.8335, 0.9997, 0.5317], ["N", 0.6573, 0.1654, 0.5318], ["N", 0.8346, 0.5026, 0.5299], ["N", 0.0005, 0.842, 0.5311], ["N", 0.992, 0.3253, 0.5307], ["Ga", 0.1674, 0.6656, 0.4914], ["Ga", 0.3365, 0.0022, 0.4918], ["Ga", 0.1677, 0.1671, 0.4932], ["Ga", 0.3333, 0.4997, 0.4924], ["Ga", 0.502, 0.8335, 0.4933], ["Ga", 0.5004, 0.3333, 0.493], ["Ga", 0.6663, 0.6655, 0.4936], ["Ga", 0.8331, 0.0002, 0.4938], ["Ga", 0.6655, 0.167, 0.4938], ["Ga", 0.8318, 0.5, 0.4925], ["Ga", 0.9971, 0.8347, 0.4924], ["Ga", 0.998, 0.3301, 0.4928], ["N", 0.0, 0.5, 0.4802], ["N", 0.1667, 0.8333, 0.4802], ["N", 0.0, 0.0, 0.4802], ["N", 0.1667, 0.3333, 0.4802], ["N", 0.3333, 0.6667, 0.4802], ["N", 0.3333, 0.1667, 0.4802], ["N", 0.5, 0.5, 0.4802], ["N", 0.6667, 0.8333, 0.4802], ["N", 0.5, 0.0, 0.4802], ["N", 0.6667, 0.3333, 0.4802], ["N", 0.8333, 0.6667, 0.4802], ["N", 0.8333, 0.1667, 0.4802], ["Ga", 0.0, 0.5, 0.4423], ["Ga", 0.1667, 0.8333, 0.4423], ["Ga", 0.0, 0.0, 0.4423], ["Ga", 0.1667, 0.3333, 0.4423], ["Ga", 0.3333, 0.6667, 0.4423], ["Ga", 0.3333, 0.1667, 0.4423], ["Ga", 0.5, 0.5, 0.4423], ["Ga", 0.6667, 0.8333, 0.4423], ["Ga", 0.5, 0.0, 0.4423], ["Ga", 0.6667, 0.3333, 0.4423], ["Ga", 0.8333, 0.6667, 0.4423], ["Ga", 0.8333, 0.1667, 0.4423], ["N", 0.1667, 0.6667, 0.4299], ["N", 0.3333, 1.0, 0.4299], ["N", 0.1667, 0.1667, 0.4299], ["N", 0.3333, 0.5, 0.4299], ["N", 0.5, 0.8333, 0.4299], ["N", 0.5, 0.3333, 0.4299], ["N", 0.6667, 0.6667, 0.4299], ["N", 0.8333, 1.0, 0.4299], ["N", 0.6667, 0.1667, 0.4299], ["N", 0.8333, 0.5, 0.4299], ["N", 0.0, 0.8333, 0.4299], ["N", 1.0, 0.3333, 0.4299], ["Ga", 0.1667, 0.6667, 0.3921], ["Ga", 0.3333, 1.0, 0.3921], ["Ga", 0.1667, 0.1667, 0.3921], ["Ga", 0.3333, 0.5, 0.3921], ["Ga", 0.5, 0.8333, 0.3921], ["Ga", 0.5, 0.3333, 0.3921], ["Ga", 0.6667, 0.6667, 0.3921], ["Ga", 0.8333, 1.0, 0.3921], ["Ga", 0.6667, 0.1667, 0.3921], ["Ga", 0.8333, 0.5, 0.3921], ["Ga", 0.0, 0.8333, 0.3921], ["Ga", 1.0, 0.3333, 0.3921], ["N", 0.0, 0.5, 0.3797], ["N", 0.1667, 0.8333, 0.3797], ["N", 0.0, 0.0, 0.3797], ["N", 0.1667, 0.3333, 0.3797], ["N", 0.3333, 0.6667, 0.3797], ["N", 0.3333, 0.1667, 0.3797], ["N", 0.5, 0.5, 0.3797], ["N", 0.6667, 0.8333, 0.3797], ["N", 0.5, 0.0, 0.3797], ["N", 0.6667, 0.3333, 0.3797], ["N", 0.8333, 0.6667, 0.3797], ["N", 0.8333, 0.1667, 0.3797], ["Ga", 0.0, 0.5, 0.3418], ["Ga", 0.1667, 0.8333, 0.3418], ["Ga", 0.0, 0.0, 0.3418], ["Ga", 0.1667, 0.3333, 0.3418], ["Ga", 0.3333, 0.6667, 0.3418], ["Ga", 0.3333, 0.1667, 0.3418], ["Ga", 0.5, 0.5, 0.3418], ["Ga", 0.6667, 0.8333, 0.3418], ["Ga", 0.5, 0.0, 0.3418], ["Ga", 0.6667, 0.3333, 0.3418], ["Ga", 0.8333, 0.6667, 0.3418], ["Ga", 0.8333, 0.1667, 0.3418], ["N", 0.1667, 0.6667, 0.3294], ["N", 0.3333, 1.0, 0.3294], ["N", 0.1667, 0.1667, 0.3294], ["N", 0.3333, 0.5, 0.3294], ["N", 0.5, 0.8333, 0.3294], ["N", 0.5, 0.3333, 0.3294], ["N", 0.6667, 0.6667, 0.3294], ["N", 0.8333, 1.0, 0.3294], ["N", 0.6667, 0.1667, 0.3294], ["N", 0.8333, 0.5, 0.3294], ["N", 0.0, 0.8333, 0.3294], ["N", 1.0, 0.3333, 0.3294], ["H", 0.3333, 1.0, 0.3097], ["H", 0.1667, 0.1667, 0.3097], ["H", 0.3333, 0.5, 0.3097], ["H", 0.5, 0.8333, 0.3097], ["H", 0.6667, 0.6667, 0.3097], ["H", 0.6667, 0.1667, 0.3097], ["H", 0.8333, 0.5, 0.3097], ["H", 0.0, 0.8333, 0.3097], ["H", 1.0, 0.3333, 0.3097], ["Ga", 0.9984, 0.5013, 0.999], ["Ga", 0.1668, 0.8324, 0.9988], ["Ga", 0.9967, 0.0002, 0.9973], ["Ga", 0.169, 0.3408, 0.9963], ["Ga", 0.334, 0.6714, 0.9979], ["Ga", 0.3373, 0.1718, 0.9988], ["Ga", 0.504, 0.5036, 0.9989], ["Ga", 0.6693, 0.8333, 0.0006], ["Ga", 0.5046, 0.0015, 0.0089], ["Ga", 0.6635, 0.3307, 0.9991], ["Ga", 0.8266, 0.6603, 0.0022], ["Ga", 0.8372, 0.1696, 0.9993], ["N", 0.1672, 0.668, 0.012], ["N", 0.3345, 0.0014, 0.012], ["N", 0.1661, 0.1675, 0.0103], ["N", 0.3374, 0.5054, 0.0106], ["N", 0.5013, 0.8325, 0.0131], ["N", 0.5005, 0.3367, 0.0122], ["N", 0.6647, 0.6663, 0.0137], ["N", 0.8353, 0.0019, 0.0122], ["N", 0.6707, 0.1694, 0.0135], ["N", 0.8302, 0.4958, 0.0128], ["N", 0.9985, 0.833, 0.0109], ["N", 0.0033, 0.3369, 0.0116], ["Ga", 0.1666, 0.6663, 0.0496], ["Ga", 0.3308, 0.0003, 0.0507], ["Ga", 0.1658, 0.1673, 0.0487], ["Ga", 0.3336, 0.5001, 0.0489], ["Ga", 0.4998, 0.8301, 0.0511], ["Ga", 0.5002, 0.3344, 0.0498], ["Ga", 0.6657, 0.6658, 0.0507], ["Ga", 0.8345, 0.0007, 0.0498], ["Ga", 0.6703, 0.1701, 0.0512], ["Ga", 0.8334, 0.4991, 0.0502], ["Ga", 0.9997, 0.8341, 0.0494], ["Ga", 0.0016, 0.3344, 0.0493], ["N", 0.0, 0.5, 0.0626], ["N", 0.1667, 0.8333, 0.0626], ["N", 0.0, 0.0, 0.0626], ["N", 0.1667, 0.3333, 0.0626], ["N", 0.3333, 0.6667, 0.0626], ["N", 0.3333, 0.1667, 0.0626], ["N", 0.5, 0.5, 0.0626], ["N", 0.6667, 0.8333, 0.0626], ["N", 0.5, 0.0, 0.0626], ["N", 0.6667, 0.3333, 0.0626], ["N", 0.8333, 0.6667, 0.0626], ["N", 0.8333, 0.1667, 0.0626], ["Ga", 0.0, 0.5, 0.1005], ["Ga", 0.1667, 0.8333, 0.1005], ["Ga", 0.0, 0.0, 0.1005], ["Ga", 0.1667, 0.3333, 0.1005], ["Ga", 0.3333, 0.6667, 0.1005], ["Ga", 0.3333, 0.1667, 0.1005], ["Ga", 0.5, 0.5, 0.1005], ["Ga", 0.6667, 0.8333, 0.1005], ["Ga", 0.5, 0.0, 0.1005], ["Ga", 0.6667, 0.3333, 0.1005], ["Ga", 0.8333, 0.6667, 0.1005], ["Ga", 0.8333, 0.1667, 0.1005], ["N", 0.1667, 0.6667, 0.1129], ["N", 0.3333, 1.0, 0.1129], ["N", 0.1667, 0.1667, 0.1129], ["N", 0.3333, 0.5, 0.1129], ["N", 0.5, 0.8333, 0.1129], ["N", 0.5, 0.3333, 0.1129], ["N", 0.6667, 0.6667, 0.1129], ["N", 0.8333, 1.0, 0.1129], ["N", 0.6667, 0.1667, 0.1129], ["N", 0.8333, 0.5, 0.1129], ["N", 0.0, 0.8333, 0.1129], ["N", 1.0, 0.3333, 0.1129], ["Ga", 0.1667, 0.6667, 0.1507], ["Ga", 0.3333, 1.0, 0.1507], ["Ga", 0.1667, 0.1667, 0.1507], ["Ga", 0.3333, 0.5, 0.1507], ["Ga", 0.5, 0.8333, 0.1507], ["Ga", 0.5, 0.3333, 0.1507], ["Ga", 0.6667, 0.6667, 0.1507], ["Ga", 0.8333, 1.0, 0.1507], ["Ga", 0.6667, 0.1667, 0.1507], ["Ga", 0.8333, 0.5, 0.1507], ["Ga", 0.0, 0.8333, 0.1507], ["Ga", 1.0, 0.3333, 0.1507], ["N", 0.0, 0.5, 0.1631], ["N", 0.1667, 0.8333, 0.1631], ["N", 0.0, 0.0, 0.1631], ["N", 0.1667, 0.3333, 0.1631], ["N", 0.3333, 0.6667, 0.1631], ["N", 0.3333, 0.1667, 0.1631], ["N", 0.5, 0.5, 0.1631], ["N", 0.6667, 0.8333, 0.1631], ["N", 0.5, 0.0, 0.1631], ["N", 0.6667, 0.3333, 0.1631], ["N", 0.8333, 0.6667, 0.1631], ["N", 0.8333, 0.1667, 0.1631], ["Ga", 0.0, 0.5, 0.201], ["Ga", 0.1667, 0.8333, 0.201], ["Ga", 0.0, 0.0, 0.201], ["Ga", 0.1667, 0.3333, 0.201], ["Ga", 0.3333, 0.6667, 0.201], ["Ga", 0.3333, 0.1667, 0.201], ["Ga", 0.5, 0.5, 0.201], ["Ga", 0.6667, 0.8333, 0.201], ["Ga", 0.5, 0.0, 0.201], ["Ga", 0.6667, 0.3333, 0.201], ["Ga", 0.8333, 0.6667, 0.201], ["Ga", 0.8333, 0.1667, 0.201], ["N", 0.1667, 0.6667, 0.2134], ["N", 0.3333, 1.0, 0.2134], ["N", 0.1667, 0.1667, 0.2134], ["N", 0.3333, 0.5, 0.2134], ["N", 0.5, 0.8333, 0.2134], ["N", 0.5, 0.3333, 0.2134], ["N", 0.6667, 0.6667, 0.2134], ["N", 0.8333, 1.0, 0.2134], ["N", 0.6667, 0.1667, 0.2134], ["N", 0.8333, 0.5, 0.2134], ["N", 0.0, 0.8333, 0.2134], ["N", 1.0, 0.3333, 0.2134], ["H", 0.3333, 1.0, 0.2331], ["H", 0.1667, 0.1667, 0.2331], ["H", 0.3333, 0.5, 0.2331], ["H", 0.5, 0.8333, 0.2331], ["H", 0.6667, 0.6667, 0.2331], ["H", 0.6667, 0.1667, 0.2331], ["H", 0.8333, 0.5, 0.2331], ["H", 0.0, 0.8333, 0.2331], ["H", 1.0, 0.3333, 0.2331], ["Ca", 0.1555, 0.6567, 0.9413], ["Ca", 0.0074, 0.4383, 0.6624], ["O", 0.349, 0.3376, 0.7297], ["O", 0.792, 0.5979, 0.6344], ["Ca", 0.6788, 0.6748, 0.6619], ["O", 0.0321, 0.5109, 0.5757], ["B", 0.2023, 0.3349, 0.6613], ["O", 0.1215, 0.9407, 0.6314], ["O", 0.5693, 0.9345, 0.9202], ["O", 0.9857, 0.9943, 0.9606], ["Ca", 0.3339, 0.6926, 0.7861], ["O", 0.9441, 0.5303, 0.8022], ["O", 0.1708, 0.3089, 0.6349], ["O", 0.1476, 0.3792, 0.5788], ["O", 0.7047, 0.3379, 0.9061], ["O", 0.9874, 0.5144, 0.9641], ["O", 0.2801, 0.6294, 0.5792], ["Ca", 0.9768, 0.8, 0.9446], ["Ca", 0.0632, 0.4556, 0.828], ["Ca", 0.4169, 0.2584, 0.6952], ["O", 0.2713, 0.1818, 0.7853], ["O", 0.7955, 0.6399, 0.9666], ["O", 0.3547, 0.1276, 0.5771], ["Ca", 0.6543, 0.5835, 0.5968], ["Ca", 0.2847, 0.4051, 0.7655], ["O", 0.9037, 0.8392, 0.6809], ["O", 0.3701, 0.0813, 0.9112], ["Ca", 0.5386, 0.5654, 0.7249], ["O", 0.0497, 0.7334, 0.9093], ["Ca", 0.3949, 0.9948, 0.9487], ["O", 0.484, 0.1469, 0.7393], ["B", 0.9022, 0.134, 0.8243], ["O", 0.7735, 0.1366, 0.5802], ["O", 0.387, 0.7659, 0.6982], ["Ca", 0.362, 0.6923, 0.6554], ["Ca", 0.8008, 0.527, 0.7117], ["O", 0.5878, 0.7415, 0.6952], ["O", 0.1808, 0.6572, 0.8479], ["O", 0.6408, 0.5081, 0.791], ["Ca", 0.3953, 0.9444, 0.7212], ["Ca", 0.9113, 0.8713, 0.6028], ["Ca", 0.8032, 0.8942, 0.7157], ["Ca", 0.9306, 0.3726, 0.7721], ["O", 0.8222, 0.3156, 0.6352], ["Ca", 0.0201, 0.0029, 0.7783], ["O", 0.875, 0.2316, 0.813], ["Ca", 0.9521, 0.1997, 0.605], ["O", 0.6834, 0.3795, 0.5795], ["Ca", 0.0109, 0.7312, 0.6544], ["Ca", 0.3399, 0.4948, 0.608], ["Ca", 0.5597, 0.2958, 0.7721], ["O", 0.816, 0.0449, 0.8432], ["O", 0.1392, 0.6399, 0.6352], ["Ca", 0.0494, 0.7287, 0.8279], ["O", 0.5418, 0.5208, 0.9621], ["O", 0.838, 0.6362, 0.8517], ["Ca", 0.2635, 0.1148, 0.7427], ["O", 0.1423, 0.9578, 0.8446], ["Ca", 0.696, 0.1938, 0.7173], ["O", 0.8257, 0.1683, 0.9644], ["Ca", 0.6316, 0.0539, 0.8242], ["Ca", 0.2726, 0.8185, 0.6052], ["Ca", 0.5647, 0.0998, 0.8933], ["Ca", 0.878, 0.499, 0.6043], ["Ca", 0.5551, 0.1666, 0.5969], ["O", 0.7798, 0.3922, 0.7468], ["O", 0.8605, 0.8139, 0.7983], ["B", 0.1923, 0.8234, 0.768], ["O", 0.5172, 0.8155, 0.8129], ["Ca", 0.726, 0.4472, 0.8236], ["O", 0.2053, 0.2328, 0.6761], ["Ca", 0.8269, 0.5757, 0.8937], ["Ca", 0.248, 0.1536, 0.609], ["Ca", 0.4031, 0.7651, 0.85], ["Ca", 0.1778, 0.1723, 0.9455], ["Ca", 0.7325, 0.1136, 0.6593], ["O", 0.8364, 0.008, 0.6323], ["O", 0.3501, 0.1669, 0.9635], ["O", 0.4503, 0.9074, 0.6357], ["O", 0.6667, 0.8201, 0.966], ["Ca", 0.5256, 0.3221, 0.9344], ["O", 0.6911, 0.6228, 0.9257], ["Ca", 0.825, 0.3369, 0.943], ["O", 0.2562, 0.0017, 0.6998], ["O", 0.1755, 0.8432, 0.9632], ["Ca", 0.0194, 0.0352, 0.6582], ["O", 0.4533, 0.4657, 0.5777], ["B", 0.6777, 0.6005, 0.9521], ["O", 0.231, 0.8365, 0.7937], ["O", 0.0173, 0.0471, 0.7343], ["Ca", 0.2365, 0.2633, 0.8201], ["O", 0.1854, 0.35, 0.9614], ["O", 0.611, 0.4731, 0.6878], ["O", 0.2152, 0.4539, 0.6733], ["Ca", 0.6487, 0.3614, 0.6519], ["O", 0.8928, 0.2265, 0.6907], ["O", 0.3469, 0.7115, 0.9632], ["O", 0.4466, 0.9795, 0.8558], ["O", 0.4655, 0.9417, 0.5794], ["Ca", 0.34, 0.0334, 0.8194], ["Ca", 0.6213, 0.7, 0.7921], ["Ca", 0.3704, 0.028, 0.6578], ["O", 0.103, 0.8663, 0.759], ["Ca", 0.2201, 0.9077, 0.8821], ["O", 0.6107, 0.9475, 0.7144], ["O", 0.1064, 0.4127, 0.7451], ["O", 0.0139, 0.1207, 0.816], ["O", 0.0331, 0.062, 0.5807], ["O", 0.7884, 0.6952, 0.7338], ["Ca", 0.9061, 0.8918, 0.8389], ["B", 0.5284, 0.8187, 0.7028], ["B", 0.1517, 0.5065, 0.5783], ["Ca", 0.0434, 0.8441, 0.7138], ["Ca", 0.7825, 0.9948, 0.9419], ["O", 0.88, 0.683, 0.5794], ["O", 0.2451, 0.7657, 0.7505], ["O", 0.4563, 0.6274, 0.7604], ["O", 0.5785, 0.1747, 0.6805], ["O", 0.5182, 0.6568, 0.6306], ["Ca", 0.8531, 0.6392, 0.772], ["O", 0.2372, 0.4557, 0.8074], ["O", 0.4499, 0.2138, 0.632], ["Ca", 0.5056, 0.7121, 0.9389], ["O", 0.017, 0.6181, 0.6941], ["Ca", 0.0897, 0.2575, 0.7131], ["Ca", 0.1809, 0.5972, 0.7185], ["Ca", 0.6157, 0.8987, 0.6065], ["O", 0.6982, 0.8022, 0.5799], ["O", 0.6432, 0.2976, 0.9647], ["O", 0.5657, 0.2096, 0.812]]}, "definitions": "The barrier for holes is the channel's valence edge less the insulator's, and that for electrons is the insulator's conduction edge less the channel's. By our own rule, the glass's valence edge passes over one filled level for every 20 anions, which in oxides usually puts it 0.2 to 0.7 eV under the highest, and with nitrogen can put it further. Its conduction edge passes over up to as many empty levels that are spread over fewer than ten atoms.", "run_times": ["r²SCAN and HSE06 on the channel's crystal (4 atoms): 11 s on 16 vCPUs (Intel Xeon).", "melt, quench and vibrations of the glass with PET-MAD, 6 runs (115 atoms): 970 to 2,468 s each on 4 vCPUs (AMD EPYC, Intel Xeon).", "r²SCAN relaxation of the glass in the DFT code, 6 runs (115 atoms): 126 to 881 s each on 16 vCPUs (AMD EPYC).", "levels of the glass in the DFT code, once with HSE06 and twice with dielectric-dependent PBE0, 6 runs (115 atoms): 357 to 658 s each on 16 vCPUs (AMD EPYC, Intel Xeon).", "melt and quench of the insulator on the channel with PET-MAD, 10 runs (298 atoms): 792 to 4,414 s each on 16 vCPUs (AMD EPYC, Intel Xeon).", "r²SCAN relaxation of the stack in the DFT code, 10 runs (388 atoms): 609 to 1,426 s each on 16 vCPUs (AMD EPYC, Intel Xeon)."]}